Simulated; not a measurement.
{"formula": "Y5Ir2Ga", "space_group": "I4/mcm", "property": "magnetic ground state among collinear orders", "method": {"name": "r²SCAN", "program": "dft", "known_error": "On metals with no moment on V to Ni or in an f shell in our tests, it told rightly whether a magnet has a net moment or is an antiferromagnet in 4 of 7, gave moments to 7 of 18 that have no magnetic order, and made weak magnets' moments several times too large. Its competing phases and elements may have used any of our builds. Put on one zero, their energies agreed within 0.13 meV per atom in nine of ten, but about one magnetic run in fifty ended in another state."}, "notes": ["The moments are spins alone, and a site's is that within a sphere whose radius is about 0.4 of its atom's shortest bond.", "The values with spin–orbit coupling rest on a further run, with no atom moved and the spins started along c. All the others leave it out.", "The polarisation is averaged over about 0.1 eV."], "caution": "Some of these results are doubtful; see the notes after them.", "values": {"magnetic_order": "ferromagnetic", "kind_of_order_is_decided_in_this_method": false, "net_moment_μB_per_formula_unit": 0.46, "magnetisation_T": 0.028, "site_moments_μB": {"Ga": 0.05}, "spin_polarisation_at_fermi_level_percent": 11, "with_spin_orbit": {"net_spin_moment_μB_per_formula_unit": 0.43}, "without_it_on_the_same_k_points": {"net_spin_moment_μB_per_formula_unit": 0.46}, "list_of_orders": [{"order": "parallel spins", "energy_meV_per_magnetic_atom": 0}, {"order": "no moments", "energy_meV_per_magnetic_atom": 3.2}]}, "structure": {"cell": {"a": 7.683, "c": 13.311}, "sites": [["Y", "4c", 0, 0, 0], ["Y", "16l", 0.1611, 0.6611, 0.1383], ["Ir", "8h", 0.3612, 0.8612, 0], ["Ga", "4a", 0, 0, 0.25]], "relaxed_in": "r²SCAN", "starting_structure": "a calculated one from the Alexandria database"}, "ground_state": {"method": "r²SCAN", "program": "dft", "energy_above_hull_meV_per_atom": 33}, "notes_on_the_results": {"notes": ["By their coarse meshes of k-points, the list's energies can be several meV off.", "The magnetic order is undecided, since the lowest states are too close to rank with confidence. One of them has no moments, and the values are for another. DFT often gives a metal weak moments that the real one lacks, so this one's may not be real.", "This is the lowest state found from eight collinear starts. The list's distances and energies, per magnetic atom, are from rougher runs with fewer k-points, on the structure relaxed from parallel spins. With the full k-points, and relaxed only where that promised a gain, the best other state lies 3.4 meV per magnetic atom higher. The atoms that count as magnetic here are 4/5 of the Y and all of the Ir."]}}